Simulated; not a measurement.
{"formula": "MgHfB4", "space_group": "Immm", "property": "Bader charges", "method": {"name": "r²SCAN, with Bader's analysis of the density", "program": "our DFT code", "known_error": "In our tests on over 100 crystals, our DFT code's and VASP's mean charges of an element differed by 0.01 e in the median, and by about 0.3 e at most, in perchlorates, where our DFT code's match a calculation with all the electrons."}, "notes": ["A Bader charge is not an oxidation state: in a salt it's usually smaller, and in an alloy it also counts how the atoms share the space.", "Our own script averages the atoms' charges, and gives any maximum of the density on a bond between two like atoms of a non-metal or metalloid to those atoms.", "Electrons between the atoms, as in an electride, count as an atom's unless the density has a maximum there.", "The values leave out spin–orbit coupling."], "structure": {"cell": {"a": 3.113, "b": 5.368, "c": 7.021}, "sites": [["Mg", "2a", 0, 0, 0], ["Hf", "2c", 0.5, 0.5, 0], ["B", "8l", 0, 0.3322, 0.2469]], "relaxed_in": "r²SCAN", "starting_structure": "a calculated one from the Open Quantum Materials Database"}, "values": {"mean_charges_e": {"Mg": 1.68, "Hf": 1.74, "B": -0.85}, "mean_basin_volumes_Å3": {"Mg": 4.8, "Hf": 11.8, "B": 10.5}}, "ground_state": {"method": "r²SCAN", "program": "our DFT code", "energy_above_hull_meV_per_atom": 55, "magnetic_order": "none"}, "run_times": {"this_property": ["Our DFT code, r²SCAN single point with Bader charges (6 atoms, 1,536 k-points): 17 s on 4 vCPUs (Intel Xeon)."]}}